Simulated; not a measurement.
{"material": "amorphous Ti₅₅Al₂₇Nb₁₈", "nominal_atomic_percent": {"Al": 27.0, "Nb": 18.0, "Ti": 55.0}, "how_its_cells_were_made": "The learned potential PET-MAD-S 1.6 cooled 6 melts of about 100 atoms (starting temperature 2000 to 2200 K) at 22 to 210 K/ps, with its pressure corrected to DFT's, to 45% of their starting temperature, and then to 300 K in a few ps. VASP, in r²SCAN at one k-point, without spin, then relaxed each glass's atoms and volume at 0 K. So fast a quench leaves more disorder than a real glass has, and the composition may really crystallise or unmix.", "cell": "Number 6 of 6. One cell's values scatter about the glass's.", "atoms_in_the_cell": {"Al": 28, "Nb": 18, "Ti": 56}, "structure": {"method": "A learned potential's quench, relaxed in r²SCAN by VASP.", "cubic_cell_side_angstrom": 12.022, "positions_angstrom": {"Al": [[3.59, 5.05, 10.66], [2.96, 1.5, 5.38], [7.07, 9.05, 11.15], [11.48, 11.53, 8.88], [7.12, 10.23, 7.57], [1.15, 0.8, 10.55], [2.06, 3.47, 7.19], [10.99, 5.56, 11.24], [11.63, 4.6, 7.1], [9.82, 3.29, 0.35], [2.2, 10.32, 9.81], [9.78, 8.8, 10.49], [5.74, 4.9, 3.43], [8.54, 6.63, 11.06], [5.2, 7.46, 8.2], [7.35, 4.47, 11.64], [5.46, 1.97, 0.47], [11.4, 0.27, 3.65], [6.41, 0.57, 9.0], [0.29, 7.93, 10.04], [9.24, 1.41, 8.51], [3.91, 7.21, 0.84], [7.4, 8.07, 3.76], [2.13, 11.38, 0.45], [3.69, 6.7, 6.15], [11.39, 9.64, 4.92], [8.58, 8.27, 1.34], [0.29, 3.24, 11.17]], "Nb": [[2.01, 0.46, 7.86], [10.74, 0.0, 6.35], [0.2, 2.12, 5.55], [3.02, 7.64, 9.88], [7.08, 3.2, 7.72], [4.01, 0.5, 10.39], [5.62, 8.79, 5.87], [4.58, 2.11, 7.56], [11.92, 2.27, 8.5], [2.15, 0.45, 2.99], [10.35, 6.6, 8.7], [11.07, 4.87, 4.36], [9.49, 0.91, 1.64], [4.49, 11.81, 1.72], [4.63, 7.42, 3.66], [1.85, 8.37, 4.96], [10.44, 1.03, 10.94], [9.28, 10.34, 3.07]], "Ti": [[9.48, 5.64, 1.63], [1.43, 11.25, 5.36], [4.24, 4.85, 8.12], [6.3, 5.93, 6.05], [10.09, 3.07, 3.16], [2.68, 2.48, 0.62], [8.93, 5.13, 6.86], [8.58, 7.51, 6.1], [8.38, 5.42, 3.98], [9.69, 3.89, 9.48], [11.63, 10.54, 11.39], [6.69, 10.77, 4.35], [0.15, 10.04, 2.22], [5.06, 10.02, 9.24], [1.62, 8.72, 0.2], [0.72, 9.54, 7.44], [6.32, 11.53, 11.63], [9.66, 2.79, 6.22], [0.05, 4.59, 1.7], [2.96, 5.29, 2.7], [1.08, 5.08, 9.39], [4.29, 9.61, 11.66], [8.67, 11.07, 9.62], [4.14, 4.03, 5.36], [8.77, 0.94, 4.31], [6.99, 0.45, 2.21], [7.85, 8.0, 8.72], [5.55, 1.19, 4.68], [6.6, 6.54, 1.43], [11.13, 7.87, 0.72], [11.35, 7.06, 5.95], [7.89, 1.73, 11.05], [10.25, 7.65, 3.46], [1.54, 5.33, 5.04], [1.33, 6.84, 7.6], [5.67, 6.73, 10.72], [7.45, 3.3, 2.07], [0.07, 1.29, 1.17], [4.86, 4.58, 0.93], [6.1, 9.46, 1.77], [7.13, 5.39, 8.91], [3.22, 9.34, 7.23], [2.98, 9.44, 2.46], [8.99, 10.73, 0.33], [5.49, 3.16, 10.07], [4.34, 2.58, 2.88], [10.18, 9.23, 7.82], [4.7, 11.61, 6.82], [1.45, 2.99, 3.27], [4.02, 10.87, 4.34], [0.99, 7.23, 2.59], [1.55, 5.97, 0.05], [8.86, 10.04, 5.63], [7.53, 0.68, 6.53], [7.21, 3.25, 4.96], [2.71, 2.75, 9.67]]}}, "density": {"method": "The volume that VASP's r²SCAN gave after the learned potential's quench.", "known_error": "Against 31 measured amorphous metals it was 3% high on average, and its root-mean-square error in a change was 9%.", "g_per_cm3": 4.88}, "resistivity": {"method": "Calculated by the Kubo–Greenwood formula, in r²SCAN without spin, by our plane-wave PAW DFT code, at 500 eV on a shifted 3×3×3 mesh. The formula's delta function is broadened to a half-width of 0.1 eV at 1/e of its height. The conductivity is averaged over the axes. The structure is VASP's relaxed one, with no thermal motion, so the temperature enters only by the Fermi function. Spin–orbit coupling, localisation beyond the cell, and a real sample's impurities, voids and surfaces are left out.", "known_error": "It narrowly missed our bar on 93 measured amorphous metals with under 40% of Mn, Fe and Co. It was about 10% low on average, and the root-mean-square error of the logarithm was 26% (32% among films), against 53% for one constant. By a split made afterwards, the 71 that are based on transition metals give 21% against 28%, with 83% of clearly different pairs in the right order, where our bar is 85%. All ten that measure over 300 µΩ cm came out at 0.4 to 0.7 of that. Only one of the 93 held nitrogen, and none was a boride or phosphide of an early transition metal.", "cautions": ["Some of these results are doubtful; see the notes after them."], "at_300_k_microohm_cm": 189.0, "at_other_broadenings_microohm_cm": {"0.05 eV": 200.0, "0.2 eV": 183.0, "0.4 eV": 173.0}, "notes_on_the_results": {"cautions": ["In this cell, Bragg reflections are stronger than in most of our glasses, and such partial order can lower the resistivity.", "In this cell, the program found no broadening at which the conductivity is level at 300 K.", "Among the checked alloys that were calculated at 100 to 200 µΩ cm, one constant did as well as this method (22%), so a small difference from another such alloy may not be real."]}}, "density_of_states": {"method": "Our sums over the same levels, in r²SCAN without spin, by our plane-wave PAW DFT code, each broadened by exp(−x²/s²) with s = 0.15 eV, and counting both spins.", "known_error": "It wasn't checked against measurements. A measured Sommerfeld coefficient is larger than the bare one, by the electrons' coupling to vibrations and spins.", "at_the_fermi_level_per_ev_and_atom": 0.96}, "run_times": ["r²SCAN ground state and Kubo–Greenwood sums in our DFT code (102 atoms): 221 s on 16 vCPUs (AMD EPYC)."]}